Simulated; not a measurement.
{"formula": "Sr2CoTeO6", "space_group": "P-1", "property": "relaxed structure and formation energy", "method": {"name": "r²SCAN+U (U = 2.3 eV on Co)", "program": "dft", "known_error": "On oxides and halides with a U in our tests, it missed measured formation enthalpies by 0.03 eV per atom and volumes by 1% on average. Its competing phases and elements may have used one too. Put on one zero, their energies agreed within 0.13 meV per atom in nine of ten, but about one magnetic run in fifty ended in another state."}, "notes": ["A learned potential took the relaxation's first steps, and DFT finished it. No distortion of lower symmetry was looked for, except any that an order of spins or orbitals brings, so the crystal may be unstable against one.", "The values with spin–orbit coupling rest on a further run, with no atom moved and the spins started along c. All the others leave it out.", "The hull is built from a list of measured and predicted phases of these elements, in the same method. Most of those were relaxed by a learned potential and then loosely by DFT, which in a few left the potential's cell as it was.", "The energies of the metals with a U, and of O₂, F₂ and Cl₂, each have a shift that is fitted to measured formation enthalpies.", "A label such as O1 counts that element's sites, in the structure's order.", "The formation energy is relative to fcc Sr (ferromagnetic in r²SCAN, unlike the real metal; the moments lower that metal by about 8 meV per Sr atom), Co's fitted energy, trigonal Te and O₂'s fitted energy.", "Its gap is called direct or indirect in the zone of the magnetic cell, which is twice as large as the crystal's primitive cell and folds its bands.", "In our tests on oxides, the gap in r²SCAN with a U missed measured ones by 0.5 eV on average, and was about as often too wide as too narrow.", "r²SCAN+U can choose the wrong magnetic order, or give one to a crystal that really has none.", "With a U, an order of the d orbitals can distort a crystal far more than it really does."], "caution": "Some of these results are doubtful; see the notes after them.", "values": {"formation_energy_eV_per_atom": -2.244, "energy_above_hull_meV_per_atom": 0, "band_gap_eV": 2.44, "gap_is_direct": false, "least_direct_gap_eV": 2.52, "density_g_per_cm3": 6.03, "volume_Å3_per_atom": 12.61, "magnetic_order": "antiferromagnetic", "kind_of_order_is_decided_in_this_method": true, "net_moment_μB_per_formula_unit": 0.0, "formation_energy_with_spin_orbit_eV_per_atom": -2.236, "band_gap_with_spin_orbit_eV": 2.45, "dimensions_of_bonding": 3, "is_polar": false, "nearest_neighbours_Å": {"Te–O": 1.93, "Co–O": 2.09, "Sr–O": 2.53}, "neighbours": {"Sr": "12 O at 2.53 to 3.15 Å [distorted SrO₁₂ cuboctahedron]", "Co": "6 O (2 at 2.09 and 4 at 2.10 Å) [CoO₆ octahedron]", "Te": "6 O at 1.93 Å [TeO₆ octahedron]", "O1": "1 Te at 1.93 Å, 1 Co at 2.10 Å (Te–O–Co 165°) and 4 Sr at 2.58 to 3.06 Å", "O2": "1 Te at 1.93 Å, 1 Co at 2.10 Å (Te–O–Co 165°) and 4 Sr at 2.57 to 3.08 Å", "O3": "1 Te at 1.93 Å, 1 Co at 2.09 Å (Te–O–Co 161°) and 3 Sr (1 at 2.53, 1 at 2.81 and 1 at 2.85 Å)"}, "shortest_distances_of_other_pairs_Å": {"Sr–Te": 3.42, "Sr–Co": 3.43, "Sr–Sr": 3.96}, "lowest_mixture_of_other_formulas": [{"formula": "Sr3TeO6", "space_group": "P-1", "share_of_atoms": 0.542, "formation_energy_eV_per_atom": -2.647, "structure_is_from": "the Materials Project"}, {"formula": "Co3O4", "space_group": "Fd-3m", "share_of_atoms": 0.233, "formation_energy_eV_per_atom": -1.309, "structure_is_from": "the Materials Project"}, {"formula": "Sr3Te4O11", "space_group": "P-1", "share_of_atoms": 0.15, "formation_energy_eV_per_atom": -2.053, "structure_is_from": "the Materials Project"}, {"formula": "SrTeO4", "space_group": "Pbcn", "share_of_atoms": 0.075, "formation_energy_eV_per_atom": -2.061, "structure_is_from": "the Materials Project"}], "energy_above_that_mixture_meV_per_atom": -42}, "structure": {"cell": {"a": 5.603, "b": 5.613, "c": 5.614, "alpha": 60.35, "beta": 60.73, "gamma": 60.29}, "sites": [["Sr", "2i", 0.2481, 0.2507, 0.2528], ["Co", "1a", 0, 0, 0], ["Te", "1h", 0.5, 0.5, 0.5], ["O", "2i", 0.2196, 0.3017, 0.7203], ["O", "2i", 0.2454, 0.7829, 0.6956], ["O", "2i", 0.3176, 0.7368, 0.2037]], "relaxed_in": "r²SCAN+U (U = 2.3 eV on Co)", "before_relaxation": {"source": "a calculated one from the Alexandria database", "space_group": "C2/m", "cell": {"a": 9.847, "b": 5.656, "c": 5.733, "beta": 125.34}, "sites": [["Sr", "4i", 0.2506, 0, 0.7464], ["Co", "2a", 0, 0, 0], ["Te", "2d", 0, 0.5, 0.5], ["O", "4i", 0.2616, 0, 0.1972], ["O", "8j", 0.0351, 0.2581, 0.2961]]}}, "notes_on_the_results": {"notes": ["The crystal's relaxation began in space group C2/m with 10 atoms in the primitive cell, and didn't keep that symmetry.", "Through its 12 O, Sr shares faces with 6 Sr, 4 Co and 4 Te, and corners with 12 Sr. Through its 6 O, Co shares faces with 8 Sr, and corners with 6 Te. Through its 6 O, Te shares faces with 8 Sr, and corners with 6 Co.", "Another structure of this formula, one from the Materials Project in space group P2_1/c, is level with the crystal, and has nearly the same volume.", "Occupations of the d shells' natural orbitals, out of 1 for each spin, with U = 2.3 eV on Co: Co, majority 1.00 × 3, 0.99, 0.98 and minority 0.99 × 2, 0.11, 0.10, 0.05.", "The electrons with a U may settle in several states, and this is the lowest that a search found in this cell. The orbitals with a U have less symmetry than the starting structure, and the atoms were free to follow."]}, "run_times": {"relaxation_and_ground_state": ["The learned potential PET-OMat, first guess at the structure, which DFT may not use (10 atoms): 8 s on 4 vCPUs (Intel Xeon).", "r²SCAN+U single point, 9 runs: from 9 s (10 atoms, 4×4×4 k-mesh, light settings) to 28 s (10 atoms, 4×4×4 k-mesh, spin-polarised) on 4 vCPUs (AMD EPYC), summing to 2.7 min.", "r²SCAN+U single point, 8 runs (20 atoms, spin-polarised): from 9 s (32 k-points, light settings) to 37 s (196 k-points) on 16 vCPUs, summing to 2.0 min.", "r²SCAN+U search for the lowest filling of the orbitals, 3 runs (spin-polarised, light settings): from 17 s (20 atoms, 12 k-points) to 80 s (10 atoms, 3×3×3 k-mesh) on 4 vCPUs (AMD EPYC), summing to 2.1 min.", "r²SCAN+U relaxation, 6 runs (spin-polarised): from 16 s (10 atoms, 4×4×4 k-mesh, 2 steps) to 43 s (10 atoms, 4×4×4 k-mesh, 13 steps) on 16 vCPUs (AMD EPYC), summing to 3.2 min.", "r²SCAN+U single point with band energies, 3 runs (20 atoms, spin-polarised): from 14 s (24 k-points, bands at 13 k-points) to 37 s (196 k-points, bands at 147 k-points) on 16 vCPUs (AMD EPYC), summing to 85 s.", "r²SCAN+U+SOC single point with band energies (20 atoms, 24 k-points, bands at 13 k-points): 93 s on 16 vCPUs (AMD EPYC).", "Together these used 2.5 vCPU-hours."]}}